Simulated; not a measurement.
{"formula": "CoVAsO6", "space_group": "P-31c", "property": "effective masses", "method": {"name": "r²SCAN+U without spin–orbit coupling or phonons, as the bare bands' conductivity masses, averaged over each edge's carriers at 300 K", "program": "The DFT code and BoltzTraP2 26.3.1"}, "notes": ["A carrier's mass is the harmonic mean over directions.", "The distance to the next band is the least at one k-point, among the states within 0.1 eV of the edge.", "The moments are held in their order, which a real crystal may have lost at 300 K. Another order, even of nearly the same energy, can halve or double a heavy mass.", "These masses can depend strongly on the U, and with the same U two codes differed by a quarter in one of our tests. Real carriers in such a crystal may hop as small polarons, which are left out.", "The remaining notes are on the crystal's structure and ground state.", "In our tests on oxides, the gap in r²SCAN with a U missed measured ones by 0.5 eV on average, and was about as often too wide as too narrow.", "r²SCAN+U can choose the wrong magnetic order, or give one to a crystal that really has none."], "caution": "Some of these results are doubtful; see the notes after them.", "values": {"electron_mass_mₑ": 1.2, "electron_masses_by_direction_mₑ": {"in the ab plane": 0.84, "along c": 22}, "electron_density_of_states_mass_mₑ": 1.8, "effective_density_of_conduction_states_at_300_K_per_cm3": 6.2e+19, "conduction_bottom_at": "Γ", "distance_to_the_next_conduction_band_of_its_spin_eV": 0.04, "hole_mass_mₑ": 5.2, "hole_masses_by_direction_mₑ": {"in the ab plane": 3.7, "along c": 28}, "hole_density_of_states_mass_mₑ": 9.5, "effective_density_of_valence_states_at_300_K_per_cm3": 7.4e+20, "valence_top_at": "M", "distance_to_the_next_valence_band_of_its_spin_eV": 0.03}, "structure": {"cell": {"a": 4.847, "c": 8.873}, "sites": [["Co", "2b", 0, 0, 0], ["V", "2c", "1/3", "2/3", 0.25], ["As", "2d", "2/3", "1/3", 0.25], ["O", "12i", 0.0071, 0.3657, 0.6365]], "relaxed_in": "r²SCAN+U (U = 2.3 eV on Co and 1 eV on V)", "starting_structure": "a calculated one from the Alexandria database"}, "ground_state": {"method": "r²SCAN+U", "program": "dft", "energy_above_hull_meV_per_atom": 72, "magnetic_order": "antiferromagnetic"}, "notes_on_the_results": {"on_the_method": {"known_error": "We have no test on magnets or on bands as narrow as its holes', whose masses depend strongly on the functional and the U, and whose real carriers often hop as small polarons."}}, "run_times": {"this_property": ["r²SCAN+U single point with band energies, 5 runs (18 atoms, 320 k-points, spin-polarised): from 22 s (bands at 73 k-points) to 53 s (bands at 320 k-points) on 16 vCPUs (AMD EPYC), summing to 2.7 min.", "BoltzTraP2, band interpolation and Boltzmann transport (18 atoms, 14 bands, 412 irreducible k-points): 12 s on 4 vCPUs (AMD EPYC).", "Together these used 45 vCPU-minutes."]}}